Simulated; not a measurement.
{"formula": "HgRh(SO4)2", "space_group": "P-1", "property": "refractive index and optical absorption", "method": {"name": "r²SCAN by independent particles, moved to HSE06's gap, without excitons, local fields, phonons or spin–orbit coupling", "program": "dft", "known_error": "We have no test on magnets, and in our tests on 54 other crystals with direct gaps over 1.2 eV, it missed the refractive index measured below the gap by 3% on average."}, "notes": ["The onsets share the error of HSE06's gap. We have no test on such magnets, and in our tests on 44 magnetic insulators of 3d metals HSE06 missed the measured gap by 0.7 eV on average.", "The remaining notes are on the crystal's structure and ground state.", "r²SCAN can choose the wrong magnetic order, or give one to a crystal that really has none."], "caution": "Some of these results are doubtful; see the notes after them.", "structure": {"cell": {"a": 4.756, "b": 4.807, "c": 7.899, "alpha": 84.79, "beta": 85.87, "gamma": 64.7}, "sites": [["Hg", "1a", 0, 0, 0], ["Rh", "1b", 0, 0, 0.5], ["S", "2i", 0.3701, 0.3764, 0.3036], ["O", "2i", 0.2421, 0.2577, 0.4541], ["O", "2i", 0.2633, 0.3556, 0.1406], ["O", "2i", 0.278, 0.7972, 0.7013], ["O", "2i", 0.2997, 0.706, 0.3312]], "relaxed_in": "r²SCAN", "starting_structure": "a calculated one from the Alexandria database"}, "values": {"refractive_index_at_long_wavelengths": 2.11, "electronic_permittivity": 4.45, "refractive_index_at_589_nm": 2.18, "refractive_index_at_589_nm_by_polarisation": {"at 47° from a": 1.89, "at 30° from b": 2.11, "at 17° from c": 2.51}, "birefringence_at_long_wavelengths": 0.183, "birefringence_at_589_nm": 0.621, "abbe_number": null, "onset_of_direct_absorption_at_1_per_μm_eV": 1.61, "onset_above_band_gap_eV": 0.13, "onset_of_direct_absorption_at_10_per_μm_eV": 1.63, "direct_absorption_at_589_nm_per_μm": 0, "efficiency_of_an_ideal_solar_cell_0.5_μm_thick_by_direct_absorption_percent": 18.6}, "ground_state": {"method": "r²SCAN", "program": "dft", "energy_above_hull_meV_per_atom": 77, "magnetic_order": "antiferromagnetic"}, "notes_on_the_results": {"notes": ["Every transition is moved up by 0.86 eV, which makes the least direct gap 1.61 eV, as in HSE06. The band gap in HSE06 is 1.49 eV, and without phonons nothing is absorbed between the two.", "The transition across r²SCAN's least direct gap is weak: its Kane energy 2|p|²/m is 0.18 eV, as a mean over polarisations. No transition at that point up to 3.0 eV higher has a mean Kane energy of 1 eV. But absorption is strong just above that gap, so the transition across the least direct gap doesn't describe the edge.", "The polarisations' onsets lie close together: their spread, from where one reaches 1 per μm to where all do, is 0.02 eV.", "Up to 9 eV, the mean ε₂, smoothed by 0.1 eV, has 5 peaks, of which the lowest in energy and the most prominent are 3.1 at 1.7 eV, 2.7 at 2.6 eV, 3.9 at 5.2 eV and 4.0 at 6.6 eV.", "The mean index rises by 0.5596 from 656 to 486 nm, for an Abbe number of 2.1, which doesn't count, since the crystal absorbs at or near those wavelengths.", "Sunlight (AM1.5G) offers 29.4 mA/cm² above the band gap of 1.49 eV, of which a film 500 nm thick on a mirror, with no reflection at its front, absorbs 17.2 by direct transitions. With only the radiative loss of a perfect absorber with that gap, a film's efficiency would be 18.6%. That is as uncertain as the absorption near the edge.", "The shift exceeds the gap that it corrects, so the strength of the absorption near the edge is uncertain. Where that absorption is strong, the index is uncertain too, even at long wavelengths. In a magnet one shift for all transitions is crude, and those within an ion's own shell, which colour many such crystals, are missing. If p, d or f levels of Hg form a band edge, spin–orbit coupling mixes them, which can brighten a weak or forbidden transition, though not one that parity forbids.", "The remaining notes are on the crystal's structure and ground state.", "The crystal's relaxation began in space group C2/m with 12 atoms in the primitive cell, and didn't keep that symmetry.", "At its size, the gap in r²SCAN is typically 20 to 40% too narrow, by our tests, and can be under half the real one."]}, "run_times": {"this_property": ["HSE06 single point with band energies (24 atoms, 30 k-points, bands at 10 k-points, spin-polarised): 2.2 min on 16 vCPUs (Intel Xeon).", "r²SCAN single point with independent-particle optics (24 atoms, 128 k-points, 178 bands, k·p interpolation between the k-points, spin-polarised): 70 s on 16 vCPUs (AMD EPYC).", "r²SCAN single point with independent-particle optics (24 atoms, 128 k-points, 1 k-point for the optics, 41 empty bands, spin-polarised): 46 s on 16 vCPUs (Intel Xeon).", "Together these used 66 vCPU-minutes."]}}